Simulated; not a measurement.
{"material": "amorphous Zr₆₇W₂₁Si₁₂", "family": "amorphous metals", "design": {"base": "Zr", "second": "W", "second_percent": 21, "third": "Si", "third_percent": 12, "fourth": null, "fourth_percent": 0}, "nominal_atomic_percent": {"Si": 12.0, "W": 21.0, "Zr": 67.0}, "method": "One cell of this glass, which learned potentials quenched from the melt and DFT then relaxed. One cell's values scatter about the glass's. So fast a quench leaves more disorder than a real glass has, and the composition may really crystallise or unmix. VASP then calculated the cells in r²SCAN at one k-point, without spin. A cell counts as relaxed if no force is over 0.15 eV/Å. For the moduli, our DFT code relaxed the atoms of this cell further, to a tolerance of 0.01 eV/Å, in r²SCAN at one k-point, at VASP's volume and with spin treated as in VASP. No atom moved by more than 0.04 Å. Our DFT code then relaxed the atoms again under each of six strains, at ±1%. A cell gives no moduli if an atom then moves by over 0.15 Å. One k-point is coarse for a metal, so a finer mesh could move the moduli either way. The moduli are Voigt's averages, an upper bound. Neighbours are counted within the mean of their solid-angle shells, and their means are over the atoms. The mean bond length averages each kind of bond's median. The formation energy is from the elements' crystals and molecules, whose runs had their own cutoff and k-meshes, with no correction.", "check_against_measurements": {"summary": "Against measurements on amorphous metals, this method's mean error, and its root-mean-square error in a change, were: density 3% high and 9% (31 cases); Young's modulus 9% low and 17% (58 cases, and 2 with no value). Over amorphous materials of all sorts, they were 1% high and 2% for 50 bond lengths, and 1% high and 13% for 53 coordination numbers. No formation energy or thermal conductivity was compared. Magnetisations were compared almost only for alloys rich in Fe, Co and Ni. The spins start parallel, so a dilute alloy can keep a moment here and really be no ferromagnet, as Co₄₅Y₅₅ did, with 0.12 T. Moduli for which DFT relaxed the atoms under strain, as here, weren't compared with measurements. In those that were, a learned potential proposed how the atoms shift, which relaxes them less fully, and so gives stiffer values. So this record's method is probably further below measured moduli, on average, than that comparison shows.", "properties": {"density": {"bar": "missed, with an error in a change of 9%, against a bar of 5.5% and 80% for predicting no change", "least_change_taken_as_resolved": "10%"}, "Young's modulus": {"bar": "unchecked", "least_change_taken_as_resolved": "22%"}}}, "atoms_in_the_cell": {"Si": 12, "W": 21, "Zr": 67}, "density_g_per_cm3": 8.353, "youngs_modulus_gpa": 78.14, "mean_coordination": 12.28, "mean_bond_length_angstrom": 3.068, "formation_energy_ev_per_atom": -0.037, "bulk_modulus_gpa": 118.818, "shear_modulus_gpa": 28.1, "failures": [], "structure_from_the_learned_potential": {"cubic_cell_side_angstrom": 12.71, "positions_angstrom": {"Si": [[6.677, 9.155, 0.234], [2.704, 0.74, 4.603], [0.601, 8.731, 8.024], [2.631, 7.558, 12.651], [4.228, 4.276, 0.655], [9.618, 12.381, 12.643], [12.656, 1.437, 7.858], [4.31, 12.682, 12.427], [0.964, 7.284, 3.652], [8.538, 1.506, 4.163], [11.801, 11.615, 4.107], [8.504, 8.341, 3.963]], "W": [[5.799, 4.513, 5.936], [10.095, 0.172, 2.578], [10.181, 4.612, 0.811], [3.966, 4.923, 8.253], [10.838, 8.231, 0.453], [11.743, 6.3, 2.136], [11.839, 10.207, 6.312], [0.788, 12.218, 5.859], [12.323, 3.82, 11.067], [10.075, 5.75, 7.591], [8.613, 7.416, 8.807], [4.382, 8.591, 5.712], [8.452, 1.727, 1.51], [7.627, 0.034, 6.18], [11.524, 3.96, 6.304], [0.777, 1.591, 10.252], [0.704, 2.134, 5.485], [4.817, 4.528, 3.152], [2.507, 7.051, 8.02], [5.783, 2.618, 7.623], [11.768, 11.161, 1.639]], "Zr": [[6.904, 9.698, 5.845], [9.777, 5.949, 11.029], [1.645, 11.047, 3.232], [0.273, 11.391, 8.62], [3.45, 2.498, 9.401], [12.525, 6.819, 6.161], [5.247, 4.409, 10.87], [7.301, 4.554, 0.259], [1.212, 4.004, 7.852], [5.969, 6.806, 3.874], [4.235, 11.286, 5.254], [7.993, 12.146, 10.253], [11.791, 10.794, 11.643], [8.603, 3.361, 6.105], [0.263, 3.846, 1.019], [10.755, 0.88, 5.84], [5.475, 7.04, 7.705], [9.251, 11.026, 4.683], [3.382, 9.985, 8.125], [5.673, 1.717, 4.739], [2.64, 0.61, 7.453], [1.48, 9.009, 10.599], [3.081, 6.186, 5.364], [9.51, 11.153, 7.826], [7.512, 4.633, 8.816], [6.901, 9.575, 8.708], [10.624, 3.033, 3.196], [3.845, 10.011, 0.381], [1.705, 9.166, 5.605], [6.872, 11.979, 0.426], [5.961, 1.414, 10.767], [12.69, 6.546, 12.18], [2.311, 5.751, 1.9], [8.983, 2.502, 11.484], [4.035, 12.495, 2.381], [2.936, 2.799, 2.769], [8.84, 9.575, 11.412], [11.569, 1.467, 0.229], [8.292, 1.542, 8.432], [6.101, 9.586, 2.819], [7.813, 6.377, 6.075], [8.496, 7.136, 1.382], [0.526, 4.528, 4.145], [2.706, 2.223, 12.37], [2.745, 12.105, 10.324], [1.447, 12.223, 0.331], [4.077, 7.626, 10.312], [3.376, 3.203, 5.902], [7.551, 4.09, 3.276], [6.933, 12.275, 3.329], [11.037, 8.809, 9.485], [5.456, 10.594, 10.78], [5.579, 12.454, 8.085], [5.179, 6.862, 0.755], [12.443, 6.14, 9.193], [0.362, 1.05, 2.949], [9.839, 8.429, 6.442], [5.691, 2.085, 1.3], [6.903, 7.181, 10.905], [10.743, 3.343, 8.928], [3.426, 8.423, 2.986], [10.053, 5.869, 4.294], [2.329, 5.099, 11.021], [0.709, 8.954, 1.249], [9.102, 10.13, 1.71], [11.354, 8.832, 3.674], [10.907, 0.52, 10.028]]}}, "structure_relaxed_by_dft": {"cubic_cell_side_angstrom": 12.702, "positions_angstrom": {"Si": [[6.681, 9.158, 0.291], [2.667, 0.725, 4.618], [0.516, 8.673, 8.028], [2.661, 7.532, 12.571], [4.301, 4.24, 0.697], [9.593, 12.397, 12.634], [12.683, 1.259, 7.903], [4.344, 12.668, 12.45], [1.03, 7.361, 3.588], [8.552, 1.573, 4.136], [11.756, 11.66, 4.171], [8.478, 8.345, 3.954]], "W": [[5.762, 4.518, 5.94], [10.112, 0.174, 2.596], [10.259, 4.5, 0.691], [3.89, 4.922, 8.187], [10.762, 8.167, 0.426], [11.791, 6.31, 2.093], [11.85, 10.189, 6.298], [0.746, 12.228, 5.927], [12.186, 3.793, 11.049], [10.05, 5.786, 7.673], [8.484, 7.505, 8.688], [4.379, 8.607, 5.661], [8.48, 1.795, 1.5], [7.69, 0.16, 6.224], [11.457, 4.096, 6.177], [0.802, 1.599, 10.318], [0.623, 2.198, 5.561], [4.799, 4.478, 3.21], [2.494, 7.057, 7.959], [5.802, 2.59, 7.6], [11.789, 11.101, 1.689]], "Zr": [[6.908, 9.65, 5.905], [9.765, 5.914, 10.969], [1.566, 10.948, 3.361], [0.256, 11.295, 8.701], [3.384, 2.508, 9.363], [12.536, 6.804, 6.089], [5.158, 4.465, 10.836], [7.316, 4.509, 0.209], [1.125, 3.971, 7.79], [5.939, 6.865, 3.94], [4.285, 11.39, 5.322], [7.954, 12.215, 10.267], [11.808, 10.773, 11.654], [8.555, 3.333, 6.115], [0.358, 3.788, 0.949], [10.678, 0.943, 5.88], [5.532, 7.025, 7.621], [9.226, 11.0, 4.703], [3.404, 9.998, 8.142], [5.72, 1.794, 4.669], [2.66, 0.521, 7.527], [1.526, 8.976, 10.539], [3.028, 6.142, 5.303], [9.496, 11.115, 7.832], [7.523, 4.653, 8.843], [6.816, 9.6, 8.748], [10.631, 3.032, 3.175], [3.855, 9.987, 0.305], [1.715, 9.143, 5.672], [6.885, 11.952, 0.467], [5.883, 1.487, 10.685], [12.656, 6.525, 12.154], [2.349, 5.777, 1.866], [9.037, 2.501, 11.462], [4.043, 12.364, 2.41], [2.918, 2.743, 2.765], [8.797, 9.642, 11.398], [11.561, 1.452, 0.286], [8.275, 1.59, 8.527], [6.098, 9.624, 2.873], [7.945, 6.228, 5.991], [8.435, 7.152, 1.384], [0.481, 4.555, 3.996], [2.782, 2.216, 12.349], [2.688, 12.136, 10.385], [1.434, 12.235, 0.445], [4.141, 7.556, 10.239], [3.368, 3.115, 5.904], [7.556, 4.122, 3.219], [6.961, 12.308, 3.333], [10.965, 8.726, 9.52], [5.448, 10.63, 10.751], [5.598, 12.414, 8.084], [5.202, 6.831, 0.826], [12.486, 6.1, 9.169], [0.365, 1.049, 3.022], [9.817, 8.434, 6.416], [5.688, 2.019, 1.314], [6.951, 7.213, 11.012], [10.691, 3.288, 8.796], [3.477, 8.5, 2.949], [10.098, 5.857, 4.142], [2.253, 5.072, 10.954], [0.719, 8.944, 1.163], [9.101, 10.123, 1.714], [11.361, 8.847, 3.625], [10.898, 0.513, 10.096]]}}, "run_times": ["tight r²SCAN relaxation in our DFT code, 6 runs (100 atoms): 36 to 145 s each on 16 vCPUs (AMD EPYC, Intel Xeon).", "r²SCAN relaxations in our DFT code at a strain of each sign, 31 runs (100 atoms): 59 to 227 s each on 16 vCPUs (AMD EPYC, Intel Xeon)."]}